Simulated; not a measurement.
{"material": "amorphous Y₁O₁.₂₉N₀.₁₄ on 4H-SiC", "family": "amorphous insulators on GaN and silicon carbide", "design": {"channel": "4H-SiC", "host": "Y", "guest": "Y", "share": 0.1, "nitrogen": 0.1}, "what": "one periodic stack of amorphous Y₁O₁.₂₉N₀.₁₄ and 4H-SiC(0001), with two interfaces", "formula": "Y38C120H24N6O60Si120", "method": "Quenched from the melt with the learned potential PET-MAD, and partly relaxed in r²SCAN with the channel's inner planes held. The barriers use this stack's line-up, HSE06 edges for the channel, and dielectric-dependent PBE0 edges for the vibrating glass. The channel is two mirrored halves, whose backs are capped with hydrogen and face each other across a gap.", "check_against_measurements": {"summary": "Barriers for holes were compared with 18 photoemission values from three groups, mostly of simple oxides on GaN. A change of insulator within one group's values was 0.63 eV off, against 1.03 eV for predicting no change, but among the metal oxides alone it was hardly better than predicting no change. Barriers for electrons failed the same check (1.6 eV off, no better than no change), and oxynitrides, the interface's own dipole and the other properties are unchecked.", "properties": {"barrier for holes": {"bar": "missed, with an error in a change of 0.63 eV, where 0.5 was allowed and predicting no change gives 1.03", "least_change_taken_as_resolved": "0.65 eV"}}, "failed": {"barrier for electrons": "an error in a change of 1.63 eV, against a bar of 0.50 and 1.60 for predicting no change"}}, "known_limit": "Against 12 measured cases on GaN and SiC, ten of this method's conduction edges were within about 0.8 eV, as often high as low. MgO's was about 3 eV too low, and that of an oxide of Al and Ti 1.5 eV too high. So a change in the barrier for electrons between insulators was no better than predicting none.", "caveats": ["By our own rule, a cell is partly crystallised if its cations' strongest Bragg peak is over half a perfect crystal's. Glassy ones have 0.15 to 0.4 of it, and some lie between.", "The hybrid's gaps of these glasses can miss those of real films by about 2 eV either way. Silica's is 9.9 eV against a measured 8.9 (Afanas'ev and Stesmans, 2000), and MgO's barriers on GaN are 2.3 eV for holes and 0.1 for electrons, against a measured 1.2 and 2.8 (Supardan and colleagues, 2019)."], "quench_ps": 13.8, "partly_crystallised": false, "strongest_bragg_peak_of_the_cations": 0.437, "barriers_ev": {"electrons": -0.786, "holes": 1.955}, "r2scan_gap_at_one_k_point_ev": 1.729, "largest_force_left_ev_angstrom": 0.131, "structure_from_learned_potential": {"lattice_angstrom": [[9.228, 5.328, 0.0], [-9.228, 5.328, 0.0], [0.0, 0.0, 47.52]], "sites_fractional": [["Si", 0.9992, 0.508, 0.5769], ["Si", 0.177, 0.8382, 0.5772], ["Si", 0.0029, 0.001, 0.5778], ["Si", 0.168, 0.3303, 0.5761], ["Si", 0.3259, 0.659, 0.5766], ["Si", 0.3412, 0.1686, 0.5766], ["Si", 0.4982, 0.4975, 0.5774], ["Si", 0.6613, 0.8322, 0.5794], ["Si", 0.5058, 0.0077, 0.5769], ["Si", 0.6696, 0.3402, 0.5771], ["Si", 0.8322, 0.6698, 0.5767], ["Si", 0.8373, 0.1768, 0.578], ["C", 0.1672, 0.6687, 0.563], ["C", 0.3388, 0.003, 0.563], ["C", 0.1691, 0.1648, 0.5637], ["C", 0.3329, 0.4979, 0.5633], ["C", 0.4964, 0.8325, 0.5651], ["C", 0.5023, 0.3358, 0.563], ["C", 0.6648, 0.6688, 0.5642], ["C", 0.8332, 0.0022, 0.5659], ["C", 0.671, 0.1723, 0.5636], ["C", 0.8339, 0.505, 0.5632], ["C", 0.0041, 0.8354, 0.5646], ["C", 0.0035, 0.3395, 0.5642], ["Si", 0.1667, 0.667, 0.5236], ["Si", 0.3343, 0.0004, 0.5236], ["Si", 0.1669, 0.166, 0.5239], ["Si", 0.3333, 0.4996, 0.5237], ["Si", 0.4994, 0.8331, 0.5245], ["Si", 0.5004, 0.3338, 0.5237], ["Si", 0.6661, 0.6671, 0.5243], ["Si", 0.8329, 0.0001, 0.5248], ["Si", 0.6674, 0.1677, 0.524], ["Si", 0.8333, 0.5008, 0.5237], ["Si", 0.0008, 0.8338, 0.5243], ["Si", 0.0003, 0.3344, 0.5241], ["C", 0.1667, 0.5, 0.5106], ["C", 0.3333, 0.8333, 0.5106], ["C", 0.1667, 1.0, 0.5106], ["C", 0.3333, 0.3333, 0.5106], ["C", 0.5, 0.6667, 0.5106], ["C", 0.5, 0.1667, 0.5106], ["C", 0.6667, 0.5, 0.5106], ["C", 0.8333, 0.8333, 0.5106], ["C", 0.6667, 1.0, 0.5106], ["C", 0.8333, 0.3333, 0.5106], ["C", 0.0, 0.6667, 0.5106], ["C", 0.0, 0.1667, 0.5106], ["Si", 0.1667, 0.5, 0.4707], ["Si", 0.3333, 0.8333, 0.4707], ["Si", 0.1667, 1.0, 0.4707], ["Si", 0.3333, 0.3333, 0.4707], ["Si", 0.5, 0.6667, 0.4707], ["Si", 0.5, 0.1667, 0.4707], ["Si", 0.6667, 0.5, 0.4707], ["Si", 0.8333, 0.8333, 0.4707], ["Si", 0.6667, 1.0, 0.4707], ["Si", 0.8333, 0.3333, 0.4707], ["Si", 0.0, 0.6667, 0.4707], ["Si", 0.0, 0.1667, 0.4707], ["C", 0.1667, 0.6667, 0.4574], ["C", 0.3333, 0.0, 0.4574], ["C", 0.1667, 0.1667, 0.4574], ["C", 0.3333, 0.5, 0.4574], ["C", 0.5, 0.8333, 0.4574], ["C", 0.5, 0.3333, 0.4574], ["C", 0.6667, 0.6667, 0.4574], ["C", 0.8333, 0.0, 0.4574], ["C", 0.6667, 0.1667, 0.4574], ["C", 0.8333, 0.5, 0.4574], ["C", 0.0, 0.8333, 0.4574], ["C", 0.0, 0.3333, 0.4574], ["Si", 0.1667, 0.6667, 0.4177], ["Si", 0.3333, 0.0, 0.4177], ["Si", 0.1667, 0.1667, 0.4177], ["Si", 0.3333, 0.5, 0.4177], ["Si", 0.5, 0.8333, 0.4177], ["Si", 0.5, 0.3333, 0.4177], ["Si", 0.6667, 0.6667, 0.4177], ["Si", 0.8333, 0.0, 0.4177], ["Si", 0.6667, 0.1667, 0.4177], ["Si", 0.8333, 0.5, 0.4177], ["Si", 0.0, 0.8333, 0.4177], ["Si", 0.0, 0.3333, 0.4177], ["C", 1.0, 0.5, 0.4046], ["C", 0.1667, 0.8333, 0.4046], ["C", 0.0, 0.0, 0.4046], ["C", 0.1667, 0.3333, 0.4046], ["C", 0.3333, 0.6667, 0.4046], ["C", 0.3333, 0.1667, 0.4046], ["C", 0.5, 0.5, 0.4046], ["C", 0.6667, 0.8333, 0.4046], ["C", 0.5, 1.0, 0.4046], ["C", 0.6667, 0.3333, 0.4046], ["C", 0.8333, 0.6667, 0.4046], ["C", 0.8333, 0.1667, 0.4046], ["Si", 1.0, 0.5, 0.3647], ["Si", 0.1667, 0.8333, 0.3647], ["Si", 0.0, 0.0, 0.3647], ["Si", 0.1667, 0.3333, 0.3647], ["Si", 0.3333, 0.6667, 0.3647], ["Si", 0.3333, 0.1667, 0.3647], ["Si", 0.5, 0.5, 0.3647], ["Si", 0.6667, 0.8333, 0.3647], ["Si", 0.5, 1.0, 0.3647], ["Si", 0.6667, 0.3333, 0.3647], ["Si", 0.8333, 0.6667, 0.3647], ["Si", 0.8333, 0.1667, 0.3647], ["C", 0.1667, 0.6667, 0.3515], ["C", 0.3333, 0.0, 0.3515], ["C", 0.1667, 0.1667, 0.3515], ["C", 0.3333, 0.5, 0.3515], ["C", 0.5, 0.8333, 0.3515], ["C", 0.5, 0.3333, 0.3515], ["C", 0.6667, 0.6667, 0.3515], ["C", 0.8333, 0.0, 0.3515], ["C", 0.6667, 0.1667, 0.3515], ["C", 0.8333, 0.5, 0.3515], ["C", 0.0, 0.8333, 0.3515], ["C", 0.0, 0.3333, 0.3515], ["H", 0.1667, 0.6667, 0.329], ["H", 0.3333, 0.0, 0.329], ["H", 0.1667, 0.1667, 0.329], ["H", 0.3333, 0.5, 0.329], ["H", 0.5, 0.8333, 0.329], ["H", 0.5, 0.3333, 0.329], ["H", 0.6667, 0.6667, 0.329], ["H", 0.8333, 0.0, 0.329], ["H", 0.6667, 0.1667, 0.329], ["H", 0.8333, 0.5, 0.329], ["H", 0.0, 0.8333, 0.329], ["H", 0.0, 0.3333, 0.329], ["Si", 0.9958, 0.4972, 0.9997], ["Si", 0.1626, 0.8316, 0.9994], ["Si", 0.0028, 0.0062, 0.9992], ["Si", 0.171, 0.3362, 0.9997], ["Si", 0.3288, 0.6649, 0.9991], ["Si", 0.3332, 0.1687, 0.0018], ["Si", 0.5081, 0.509, 0.9962], ["Si", 0.6712, 0.8369, 0.9994], ["Si", 0.5026, 0.9986, 0.9998], ["Si", 0.6674, 0.3337, 0.0009], ["Si", 0.8365, 0.6753, 0.001], ["Si", 0.834, 0.1677, 1.0], ["C", 0.1636, 0.6662, 0.0128], ["C", 0.3337, 0.9984, 0.0123], ["C", 0.1673, 0.1691, 0.0139], ["C", 0.3376, 0.5032, 0.012], ["C", 0.4994, 0.8319, 0.0125], ["C", 0.5015, 0.3376, 0.0126], ["C", 0.6684, 0.6703, 0.0132], ["C", 0.8357, 0.0028, 0.0132], ["C", 0.6664, 0.166, 0.0133], ["C", 0.8329, 0.5031, 0.0133], ["C", 0.0034, 0.8398, 0.0134], ["C", 0.0016, 0.334, 0.0129], ["Si", 0.1661, 0.6665, 0.0527], ["Si", 0.3334, 0.9992, 0.0527], ["Si", 0.1663, 0.1671, 0.0532], ["Si", 0.3347, 0.5008, 0.0522], ["Si", 0.4998, 0.8328, 0.0525], ["Si", 0.5004, 0.3351, 0.0526], ["Si", 0.6662, 0.6668, 0.0527], ["Si", 0.8339, 0.0004, 0.0528], ["Si", 0.6664, 0.1662, 0.0531], ["Si", 0.8332, 0.5006, 0.053], ["Si", 0.0007, 0.8347, 0.053], ["Si", 0.0005, 0.3334, 0.0527], ["C", 0.1667, 0.5, 0.0661], ["C", 0.3333, 0.8333, 0.0661], ["C", 0.1667, 1.0, 0.0661], ["C", 0.3333, 0.3333, 0.0661], ["C", 0.5, 0.6667, 0.0661], ["C", 0.5, 0.1667, 0.0661], ["C", 0.6667, 0.5, 0.0661], ["C", 0.8333, 0.8333, 0.0661], ["C", 0.6667, 1.0, 0.0661], ["C", 0.8333, 0.3333, 0.0661], ["C", 0.0, 0.6667, 0.0661], ["C", 0.0, 0.1667, 0.0661], ["Si", 0.1667, 0.5, 0.106], ["Si", 0.3333, 0.8333, 0.106], ["Si", 0.1667, 1.0, 0.106], ["Si", 0.3333, 0.3333, 0.106], ["Si", 0.5, 0.6667, 0.106], ["Si", 0.5, 0.1667, 0.106], ["Si", 0.6667, 0.5, 0.106], ["Si", 0.8333, 0.8333, 0.106], ["Si", 0.6667, 1.0, 0.106], ["Si", 0.8333, 0.3333, 0.106], ["Si", 0.0, 0.6667, 0.106], ["Si", 0.0, 0.1667, 0.106], ["C", 0.1667, 0.6667, 0.1192], ["C", 0.3333, 0.0, 0.1192], ["C", 0.1667, 0.1667, 0.1192], ["C", 0.3333, 0.5, 0.1192], ["C", 0.5, 0.8333, 0.1192], ["C", 0.5, 0.3333, 0.1192], ["C", 0.6667, 0.6667, 0.1192], ["C", 0.8333, 0.0, 0.1192], ["C", 0.6667, 0.1667, 0.1192], ["C", 0.8333, 0.5, 0.1192], ["C", 0.0, 0.8333, 0.1192], ["C", 0.0, 0.3333, 0.1192], ["Si", 0.1667, 0.6667, 0.159], ["Si", 0.3333, 0.0, 0.159], ["Si", 0.1667, 0.1667, 0.159], ["Si", 0.3333, 0.5, 0.159], ["Si", 0.5, 0.8333, 0.159], ["Si", 0.5, 0.3333, 0.159], ["Si", 0.6667, 0.6667, 0.159], ["Si", 0.8333, 0.0, 0.159], ["Si", 0.6667, 0.1667, 0.159], ["Si", 0.8333, 0.5, 0.159], ["Si", 0.0, 0.8333, 0.159], ["Si", 0.0, 0.3333, 0.159], ["C", 1.0, 0.5, 0.1721], ["C", 0.1667, 0.8333, 0.1721], ["C", 0.0, 0.0, 0.1721], ["C", 0.1667, 0.3333, 0.1721], ["C", 0.3333, 0.6667, 0.1721], ["C", 0.3333, 0.1667, 0.1721], ["C", 0.5, 0.5, 0.1721], ["C", 0.6667, 0.8333, 0.1721], ["C", 0.5, 1.0, 0.1721], ["C", 0.6667, 0.3333, 0.1721], ["C", 0.8333, 0.6667, 0.1721], ["C", 0.8333, 0.1667, 0.1721], ["Si", 1.0, 0.5, 0.2119], ["Si", 0.1667, 0.8333, 0.2119], ["Si", 0.0, 0.0, 0.2119], ["Si", 0.1667, 0.3333, 0.2119], ["Si", 0.3333, 0.6667, 0.2119], ["Si", 0.3333, 0.1667, 0.2119], ["Si", 0.5, 0.5, 0.2119], ["Si", 0.6667, 0.8333, 0.2119], ["Si", 0.5, 1.0, 0.2119], ["Si", 0.6667, 0.3333, 0.2119], ["Si", 0.8333, 0.6667, 0.2119], ["Si", 0.8333, 0.1667, 0.2119], ["C", 0.1667, 0.6667, 0.2252], ["C", 0.3333, 0.0, 0.2252], ["C", 0.1667, 0.1667, 0.2252], ["C", 0.3333, 0.5, 0.2252], ["C", 0.5, 0.8333, 0.2252], ["C", 0.5, 0.3333, 0.2252], ["C", 0.6667, 0.6667, 0.2252], ["C", 0.8333, 0.0, 0.2252], ["C", 0.6667, 0.1667, 0.2252], ["C", 0.8333, 0.5, 0.2252], ["C", 0.0, 0.8333, 0.2252], ["C", 0.0, 0.3333, 0.2252], ["H", 0.1667, 0.6667, 0.2477], ["H", 0.3333, 0.0, 0.2477], ["H", 0.1667, 0.1667, 0.2477], ["H", 0.3333, 0.5, 0.2477], ["H", 0.5, 0.8333, 0.2477], ["H", 0.5, 0.3333, 0.2477], ["H", 0.6667, 0.6667, 0.2477], ["H", 0.8333, 0.0, 0.2477], ["H", 0.6667, 0.1667, 0.2477], ["H", 0.8333, 0.5, 0.2477], ["H", 0.0, 0.8333, 0.2477], ["H", 0.0, 0.3333, 0.2477], ["Y", 0.7153, 0.9741, 0.7721], ["O", 0.1115, 0.9839, 0.7274], ["N", 0.1769, 0.202, 0.789], ["Y", 0.7902, 0.0635, 0.877], ["Y", 0.6422, 0.6434, 0.6391], ["Y", 0.9232, 0.8745, 0.6973], ["Y", 0.3928, 0.3064, 0.8113], ["O", 0.1968, 0.8411, 0.6114], ["O", 0.9276, 0.6472, 0.9171], ["O", 0.6149, 0.7649, 0.7439], ["O", 0.844, 0.2045, 0.7925], ["O", 0.9226, 0.595, 0.7833], ["O", 0.5981, 0.9743, 0.9054], ["O", 0.3235, 0.1614, 0.9675], ["O", 0.2991, 0.4786, 0.7304], ["O", 0.5018, 0.2191, 0.9189], ["Y", 0.4392, 0.8255, 0.6365], ["Y", 0.399, 0.9707, 0.8103], ["Y", 0.3048, 0.0274, 0.6956], ["O", 0.3142, 0.6653, 0.9645], ["O", 0.1896, 0.987, 0.9046], ["Y", 0.7234, 0.5143, 0.9412], ["O", 0.8471, 0.6951, 0.9668], ["Y", 0.5697, 0.8573, 0.704], ["O", 0.2829, 0.8008, 0.8438], ["Y", 0.3798, 0.42, 0.6917], ["Y", 0.5664, 0.2028, 0.6434], ["O", 0.8255, 0.6711, 0.67], ["Y", 0.2065, 0.1678, 0.6395], ["O", 0.0003, 0.5267, 0.6113], ["Y", 0.8611, 0.5196, 0.6984], ["O", 0.1707, 0.5245, 0.7902], ["O", 0.863, 0.2398, 0.9057], ["O", 0.9824, 0.2406, 0.7364], ["Y", 0.0958, 0.7817, 0.7486], ["O", 0.0773, 0.5963, 0.6689], ["Y", 0.8212, 0.1889, 0.7042], ["O", 0.3556, 0.1672, 0.6107], ["O", 0.1952, 0.2888, 0.908], ["Y", 0.3324, 0.0091, 0.9391], ["O", 0.6407, 0.054, 0.7335], ["O", 0.2823, 0.0776, 0.8397], ["Y", 0.1686, 0.1463, 0.8732], ["O", 0.5999, 0.0736, 0.8481], ["Y", 0.7474, 0.6577, 0.7687], ["Y", 0.3885, 0.9516, 0.8765], ["Y", 0.9566, 0.4058, 0.7619], ["O", 0.1668, 0.3164, 0.6107], ["O", 0.4966, 0.8537, 0.7883], ["Y", 0.0816, 0.3107, 0.8202], ["O", 0.9854, 0.4896, 0.9656], ["O", 0.6755, 0.3302, 0.9665], ["O", 0.5179, 0.0212, 0.6115], ["O", 0.8287, 0.6768, 0.6114], ["Y", 0.6806, 0.1773, 0.9339], ["O", 0.0068, 0.0166, 0.9646], ["O", 0.4013, 0.2389, 0.6678], ["O", 0.0463, 0.5685, 0.7286], ["O", 0.8479, 0.1944, 0.6126], ["Y", 0.0009, 0.1934, 0.9351], ["O", 0.8518, 0.8737, 0.786], ["Y", 0.5571, 0.2066, 0.7483], ["N", 0.5383, 0.2111, 0.7945], ["Y", 0.0638, 0.9895, 0.8088], ["Y", 0.4059, 0.6241, 0.7705], ["O", 0.6734, 0.3491, 0.6108], ["O", 0.2949, 0.8339, 0.721], ["O", 0.9196, 0.0021, 0.9043], ["Y", 0.1225, 0.4556, 0.6368], ["Y", 0.8312, 0.0176, 0.635], ["O", 0.4676, 0.981, 0.6716], ["O", 0.3026, 0.6348, 0.6114], ["O", 0.0073, 0.0049, 0.6132], ["Y", 0.3576, 0.3295, 0.9382], ["Y", 0.9757, 0.866, 0.9297], ["O", 0.9792, 0.0934, 0.844], ["Y", 0.093, 0.6396, 0.8174], ["O", 0.871, 0.6982, 0.7289], ["O", 0.5225, 0.524, 0.787], ["O", 0.2682, 0.3419, 0.8437], ["Y", 0.174, 0.214, 0.7436], ["O", 0.7616, 0.3106, 0.675], ["O", 0.4927, 0.4914, 0.6115], ["O", 0.1528, 0.8277, 0.9639], ["Y", 0.1149, 0.6389, 0.9347], ["O", 0.8303, 0.1688, 0.9656], ["N", 0.7919, 0.981, 0.6833], ["Y", 0.5035, 0.7991, 0.9383], ["O", 0.1124, 0.9497, 0.6674], ["O", 0.1787, 0.3313, 0.9653], ["Y", 0.7311, 0.2653, 0.8221], ["O", 0.3157, 0.8099, 0.915], ["O", 0.6756, 0.8446, 0.9654], ["Y", 0.0146, 0.7235, 0.6383], ["O", 0.9576, 0.4244, 0.8353], ["O", 0.7672, 0.3608, 0.7346], ["O", 0.1745, 0.8658, 0.7918], ["N", 0.5271, 0.5185, 0.9599], ["O", 0.3885, 0.2335, 0.7257], ["N", 0.4433, 0.655, 0.675], ["Y", 0.2294, 0.6191, 0.7028], ["O", 0.507, 0.9939, 0.9641], ["O", 0.1754, 0.3292, 0.6703], ["N", 0.6467, 0.829, 0.6164]]}, "structure_after_r2scan": {"lattice_angstrom": [[9.228, 5.328, 0.0], [-9.228, 5.328, 0.0], [0.0, 0.0, 47.52]], "sites_fractional": [["Si", 0.9992, 0.5025, 0.577], ["Si", 0.1713, 0.8344, 0.577], ["Si", 0.9994, 0.9978, 0.577], ["Si", 0.1648, 0.327, 0.5759], ["Si", 0.3255, 0.6585, 0.5759], ["Si", 0.3389, 0.1654, 0.576], ["Si", 0.4939, 0.493, 0.5766], ["Si", 0.6605, 0.8293, 0.579], ["Si", 0.5018, 0.0029, 0.5766], ["Si", 0.6672, 0.3372, 0.5773], ["Si", 0.8316, 0.6665, 0.576], ["Si", 0.8326, 0.1713, 0.5777], ["C", 0.1651, 0.6661, 0.563], ["C", 0.3352, 0.999, 0.563], ["C", 0.1673, 0.1624, 0.5636], ["C", 0.33, 0.4956, 0.5631], ["C", 0.496, 0.8305, 0.5648], ["C", 0.5004, 0.3328, 0.5628], ["C", 0.663, 0.6649, 0.5642], ["C", 0.8308, 0.9992, 0.5653], ["C", 0.6673, 0.169, 0.5637], ["C", 0.8335, 0.5012, 0.5635], ["C", 0.001, 0.833, 0.564], ["C", 0.0002, 0.3345, 0.5641], ["Si", 0.1662, 0.6666, 0.5236], ["Si", 0.3338, 0.9997, 0.5236], ["Si", 0.1668, 0.1657, 0.5237], ["Si", 0.3326, 0.499, 0.5236], ["Si", 0.4993, 0.8328, 0.5242], ["Si", 0.5003, 0.3333, 0.5236], ["Si", 0.6658, 0.6665, 0.5241], ["Si", 0.8324, 0.9995, 0.5245], ["Si", 0.6667, 0.1673, 0.524], ["Si", 0.8334, 0.5, 0.5238], ["Si", 0.0005, 0.8334, 0.524], ["Si", 0.9998, 0.3337, 0.524], ["C", 0.1667, 0.5, 0.5106], ["C", 0.3333, 0.8333, 0.5106], ["C", 0.1667, 1.0, 0.5106], ["C", 0.3333, 0.3333, 0.5106], ["C", 0.5, 0.6667, 0.5106], ["C", 0.5, 0.1667, 0.5106], ["C", 0.6667, 0.5, 0.5106], ["C", 0.8333, 0.8333, 0.5106], ["C", 0.6667, 1.0, 0.5106], ["C", 0.8333, 0.3333, 0.5106], ["C", 0.0, 0.6667, 0.5106], ["C", 0.0, 0.1667, 0.5106], ["Si", 0.1667, 0.5, 0.4707], ["Si", 0.3333, 0.8333, 0.4707], ["Si", 0.1667, 1.0, 0.4707], ["Si", 0.3333, 0.3333, 0.4707], ["Si", 0.5, 0.6667, 0.4707], ["Si", 0.5, 0.1667, 0.4707], ["Si", 0.6667, 0.5, 0.4707], ["Si", 0.8333, 0.8333, 0.4707], ["Si", 0.6667, 1.0, 0.4707], ["Si", 0.8333, 0.3333, 0.4707], ["Si", 0.0, 0.6667, 0.4707], ["Si", 0.0, 0.1667, 0.4707], ["C", 0.1667, 0.6667, 0.4574], ["C", 0.3333, 0.0, 0.4574], ["C", 0.1667, 0.1667, 0.4574], ["C", 0.3333, 0.5, 0.4574], ["C", 0.5, 0.8333, 0.4574], ["C", 0.5, 0.3333, 0.4574], ["C", 0.6667, 0.6667, 0.4574], ["C", 0.8333, 0.0, 0.4574], ["C", 0.6667, 0.1667, 0.4574], ["C", 0.8333, 0.5, 0.4574], ["C", 0.0, 0.8333, 0.4574], ["C", 0.0, 0.3333, 0.4574], ["Si", 0.1667, 0.6667, 0.4177], ["Si", 0.3333, 0.0, 0.4177], ["Si", 0.1667, 0.1667, 0.4177], ["Si", 0.3333, 0.5, 0.4177], ["Si", 0.5, 0.8333, 0.4177], ["Si", 0.5, 0.3333, 0.4177], ["Si", 0.6667, 0.6667, 0.4177], ["Si", 0.8333, 0.0, 0.4177], ["Si", 0.6667, 0.1667, 0.4177], ["Si", 0.8333, 0.5, 0.4177], ["Si", 0.0, 0.8333, 0.4177], ["Si", 0.0, 0.3333, 0.4177], ["C", 1.0, 0.5, 0.4046], ["C", 0.1667, 0.8333, 0.4046], ["C", 0.0, 0.0, 0.4046], ["C", 0.1667, 0.3333, 0.4046], ["C", 0.3333, 0.6667, 0.4046], ["C", 0.3333, 0.1667, 0.4046], ["C", 0.5, 0.5, 0.4046], ["C", 0.6667, 0.8333, 0.4046], ["C", 0.5, 1.0, 0.4046], ["C", 0.6667, 0.3333, 0.4046], ["C", 0.8333, 0.6667, 0.4046], ["C", 0.8333, 0.1667, 0.4046], ["Si", 1.0, 0.5, 0.3647], ["Si", 0.1667, 0.8333, 0.3647], ["Si", 0.0, 0.0, 0.3647], ["Si", 0.1667, 0.3333, 0.3647], ["Si", 0.3333, 0.6667, 0.3647], ["Si", 0.3333, 0.1667, 0.3647], ["Si", 0.5, 0.5, 0.3647], ["Si", 0.6667, 0.8333, 0.3647], ["Si", 0.5, 1.0, 0.3647], ["Si", 0.6667, 0.3333, 0.3647], ["Si", 0.8333, 0.6667, 0.3647], ["Si", 0.8333, 0.1667, 0.3647], ["C", 0.1667, 0.6667, 0.3515], ["C", 0.3333, 0.0, 0.3515], ["C", 0.1667, 0.1667, 0.3515], ["C", 0.3333, 0.5, 0.3515], ["C", 0.5, 0.8333, 0.3515], ["C", 0.5, 0.3333, 0.3515], ["C", 0.6667, 0.6667, 0.3515], ["C", 0.8333, 0.0, 0.3515], ["C", 0.6667, 0.1667, 0.3515], ["C", 0.8333, 0.5, 0.3515], ["C", 0.0, 0.8333, 0.3515], ["C", 0.0, 0.3333, 0.3515], ["H", 0.1667, 0.6667, 0.329], ["H", 0.3333, 0.0, 0.329], ["H", 0.1667, 0.1667, 0.329], ["H", 0.3333, 0.5, 0.329], ["H", 0.5, 0.8333, 0.329], ["H", 0.5, 0.3333, 0.329], ["H", 0.6667, 0.6667, 0.329], ["H", 0.8333, 0.0, 0.329], ["H", 0.6667, 0.1667, 0.329], ["H", 0.8333, 0.5, 0.329], ["H", 0.0, 0.8333, 0.329], ["H", 0.0, 0.3333, 0.329], ["Si", 0.9955, 0.4957, 0.9999], ["Si", 0.1628, 0.8316, 0.9993], ["Si", 0.0021, 0.0045, 0.9997], ["Si", 0.1706, 0.335, 0.9997], ["Si", 0.328, 0.664, 0.9994], ["Si", 0.3324, 0.1664, 0.0015], ["Si", 0.5075, 0.5075, 0.9964], ["Si", 0.6718, 0.8359, 0.9997], ["Si", 0.5026, 0.998, 1.0], ["Si", 0.6678, 0.3323, 0.0013], ["Si", 0.8358, 0.6726, 0.0011], ["Si", 0.8345, 0.1668, 0.0004], ["C", 0.1631, 0.6658, 0.0126], ["C", 0.3337, 0.9976, 0.0123], ["C", 0.1675, 0.1681, 0.0138], ["C", 0.3369, 0.5023, 0.0119], ["C", 0.4995, 0.8311, 0.0124], ["C", 0.5008, 0.3354, 0.0124], ["C", 0.6684, 0.6691, 0.0132], ["C", 0.8356, 0.0019, 0.0134], ["C", 0.6667, 0.1649, 0.0134], ["C", 0.8329, 0.5018, 0.0135], ["C", 0.0027, 0.8379, 0.0132], ["C", 0.0019, 0.3332, 0.013], ["Si", 0.1658, 0.6665, 0.0527], ["Si", 0.3332, 0.9989, 0.0528], ["Si", 0.1663, 0.1669, 0.0531], ["Si", 0.3346, 0.5005, 0.0522], ["Si", 0.4998, 0.8326, 0.0526], ["Si", 0.5001, 0.3347, 0.0525], ["Si", 0.6661, 0.6665, 0.0527], ["Si", 0.8339, 0.0002, 0.0529], ["Si", 0.6664, 0.1659, 0.0531], ["Si", 0.8332, 0.5004, 0.0531], ["Si", 0.0006, 0.8344, 0.053], ["Si", 0.0006, 0.3332, 0.0528], ["C", 0.1667, 0.5, 0.0661], ["C", 0.3333, 0.8333, 0.0661], ["C", 0.1667, 1.0, 0.0661], ["C", 0.3333, 0.3333, 0.0661], ["C", 0.5, 0.6667, 0.0661], ["C", 0.5, 0.1667, 0.0661], ["C", 0.6667, 0.5, 0.0661], ["C", 0.8333, 0.8333, 0.0661], ["C", 0.6667, 1.0, 0.0661], ["C", 0.8333, 0.3333, 0.0661], ["C", 0.0, 0.6667, 0.0661], ["C", 0.0, 0.1667, 0.0661], ["Si", 0.1667, 0.5, 0.106], ["Si", 0.3333, 0.8333, 0.106], ["Si", 0.1667, 1.0, 0.106], ["Si", 0.3333, 0.3333, 0.106], ["Si", 0.5, 0.6667, 0.106], ["Si", 0.5, 0.1667, 0.106], ["Si", 0.6667, 0.5, 0.106], ["Si", 0.8333, 0.8333, 0.106], ["Si", 0.6667, 1.0, 0.106], ["Si", 0.8333, 0.3333, 0.106], ["Si", 0.0, 0.6667, 0.106], ["Si", 0.0, 0.1667, 0.106], ["C", 0.1667, 0.6667, 0.1192], ["C", 0.3333, 0.0, 0.1192], ["C", 0.1667, 0.1667, 0.1192], ["C", 0.3333, 0.5, 0.1192], ["C", 0.5, 0.8333, 0.1192], ["C", 0.5, 0.3333, 0.1192], ["C", 0.6667, 0.6667, 0.1192], ["C", 0.8333, 0.0, 0.1192], ["C", 0.6667, 0.1667, 0.1192], ["C", 0.8333, 0.5, 0.1192], ["C", 0.0, 0.8333, 0.1192], ["C", 0.0, 0.3333, 0.1192], ["Si", 0.1667, 0.6667, 0.159], ["Si", 0.3333, 0.0, 0.159], ["Si", 0.1667, 0.1667, 0.159], ["Si", 0.3333, 0.5, 0.159], ["Si", 0.5, 0.8333, 0.159], ["Si", 0.5, 0.3333, 0.159], ["Si", 0.6667, 0.6667, 0.159], ["Si", 0.8333, 0.0, 0.159], ["Si", 0.6667, 0.1667, 0.159], ["Si", 0.8333, 0.5, 0.159], ["Si", 0.0, 0.8333, 0.159], ["Si", 0.0, 0.3333, 0.159], ["C", 1.0, 0.5, 0.1721], ["C", 0.1667, 0.8333, 0.1721], ["C", 0.0, 0.0, 0.1721], ["C", 0.1667, 0.3333, 0.1721], ["C", 0.3333, 0.6667, 0.1721], ["C", 0.3333, 0.1667, 0.1721], ["C", 0.5, 0.5, 0.1721], ["C", 0.6667, 0.8333, 0.1721], ["C", 0.5, 1.0, 0.1721], ["C", 0.6667, 0.3333, 0.1721], ["C", 0.8333, 0.6667, 0.1721], ["C", 0.8333, 0.1667, 0.1721], ["Si", 1.0, 0.5, 0.2119], ["Si", 0.1667, 0.8333, 0.2119], ["Si", 0.0, 0.0, 0.2119], ["Si", 0.1667, 0.3333, 0.2119], ["Si", 0.3333, 0.6667, 0.2119], ["Si", 0.3333, 0.1667, 0.2119], ["Si", 0.5, 0.5, 0.2119], ["Si", 0.6667, 0.8333, 0.2119], ["Si", 0.5, 1.0, 0.2119], ["Si", 0.6667, 0.3333, 0.2119], ["Si", 0.8333, 0.6667, 0.2119], ["Si", 0.8333, 0.1667, 0.2119], ["C", 0.1667, 0.6667, 0.2252], ["C", 0.3333, 0.0, 0.2252], ["C", 0.1667, 0.1667, 0.2252], ["C", 0.3333, 0.5, 0.2252], ["C", 0.5, 0.8333, 0.2252], ["C", 0.5, 0.3333, 0.2252], ["C", 0.6667, 0.6667, 0.2252], ["C", 0.8333, 0.0, 0.2252], ["C", 0.6667, 0.1667, 0.2252], ["C", 0.8333, 0.5, 0.2252], ["C", 0.0, 0.8333, 0.2252], ["C", 0.0, 0.3333, 0.2252], ["H", 0.1667, 0.6667, 0.2477], ["H", 0.3333, 0.0, 0.2477], ["H", 0.1667, 0.1667, 0.2477], ["H", 0.3333, 0.5, 0.2477], ["H", 0.5, 0.8333, 0.2477], ["H", 0.5, 0.3333, 0.2477], ["H", 0.6667, 0.6667, 0.2477], ["H", 0.8333, 0.0, 0.2477], ["H", 0.6667, 0.1667, 0.2477], ["H", 0.8333, 0.5, 0.2477], ["H", 0.0, 0.8333, 0.2477], ["H", 0.0, 0.3333, 0.2477], ["Y", 0.6824, 0.9339, 0.772], ["O", 0.087, 0.9555, 0.7268], ["N", 0.1472, 0.168, 0.7883], ["Y", 0.7845, 0.0483, 0.8793], ["Y", 0.6422, 0.6297, 0.6366], ["Y", 0.9002, 0.8465, 0.6965], ["Y", 0.3616, 0.2683, 0.8105], ["O", 0.1805, 0.8348, 0.6114], ["O", 0.9273, 0.6426, 0.9166], ["O", 0.5817, 0.7275, 0.7439], ["O", 0.8071, 0.1629, 0.7916], ["O", 0.8847, 0.5558, 0.7835], ["O", 0.6115, 0.9683, 0.9089], ["O", 0.3208, 0.1553, 0.9671], ["O", 0.2746, 0.4456, 0.7305], ["O", 0.5084, 0.2288, 0.9201], ["Y", 0.4445, 0.8177, 0.6368], ["Y", 0.3654, 0.9302, 0.8099], ["Y", 0.2844, 0.004, 0.6945], ["O", 0.312, 0.6646, 0.9647], ["O", 0.1907, 0.9772, 0.9033], ["Y", 0.7202, 0.5063, 0.9409], ["O", 0.8456, 0.6873, 0.9667], ["Y", 0.5408, 0.8281, 0.704], ["O", 0.2352, 0.76, 0.8431], ["Y", 0.3614, 0.3951, 0.6914], ["Y", 0.5528, 0.19, 0.6418], ["O", 0.8079, 0.6444, 0.6697], ["Y", 0.1961, 0.1517, 0.638], ["O", 0.0058, 0.5156, 0.6118], ["Y", 0.8405, 0.4914, 0.6977], ["O", 0.1375, 0.4889, 0.7898], ["O", 0.8647, 0.2315, 0.9058], ["O", 0.9566, 0.213, 0.7351], ["Y", 0.0691, 0.7542, 0.748], ["O", 0.0558, 0.5684, 0.6704], ["Y", 0.789, 0.1566, 0.704], ["O", 0.3534, 0.1627, 0.6103], ["O", 0.1928, 0.2761, 0.9076], ["Y", 0.3396, 0.0099, 0.9385], ["O", 0.613, 0.0196, 0.7341], ["O", 0.2468, 0.0421, 0.8392], ["Y", 0.1463, 0.1248, 0.874], ["O", 0.5502, 0.0337, 0.8472], ["Y", 0.7186, 0.6212, 0.7682], ["Y", 0.3359, 0.9186, 0.8744], ["Y", 0.9234, 0.3697, 0.7618], ["O", 0.1617, 0.3107, 0.6106], ["O", 0.4637, 0.8142, 0.7884], ["Y", 0.0533, 0.2775, 0.8195], ["O", 0.9843, 0.4866, 0.9657], ["O", 0.6781, 0.3287, 0.9669], ["O", 0.5088, 0.0097, 0.6115], ["O", 0.8294, 0.671, 0.6108], ["Y", 0.6843, 0.1738, 0.9347], ["O", 0.006, 0.0134, 0.9649], ["O", 0.3853, 0.2174, 0.6679], ["O", 0.0193, 0.5387, 0.7297], ["O", 0.8342, 0.18, 0.6123], ["Y", 0.001, 0.1862, 0.9361], ["O", 0.8225, 0.8365, 0.7859], ["Y", 0.5275, 0.1699, 0.7478], ["N", 0.5023, 0.1686, 0.7936], ["Y", 0.0341, 0.9576, 0.8093], ["Y", 0.3761, 0.5858, 0.7705], ["O", 0.6681, 0.3466, 0.6113], ["O", 0.2693, 0.8065, 0.7212], ["O", 0.9253, 0.9948, 0.9039], ["Y", 0.1444, 0.4607, 0.6378], ["Y", 0.8283, 0.0123, 0.6353], ["O", 0.4543, 0.9618, 0.6727], ["O", 0.3065, 0.638, 0.6108], ["O", 0.0002, 0.9999, 0.6123], ["Y", 0.3565, 0.3258, 0.9385], ["Y", 0.9762, 0.8573, 0.9318], ["O", 0.9542, 0.0642, 0.8437], ["Y", 0.0534, 0.5987, 0.817], ["O", 0.8448, 0.6691, 0.7284], ["O", 0.4928, 0.4854, 0.7866], ["O", 0.2422, 0.3133, 0.8424], ["Y", 0.1474, 0.1842, 0.7426], ["O", 0.7373, 0.2833, 0.6751], ["O", 0.4826, 0.4828, 0.6109], ["O", 0.1544, 0.8296, 0.9633], ["Y", 0.1162, 0.6363, 0.9357], ["O", 0.8326, 0.1671, 0.9659], ["N", 0.763, 0.9488, 0.6832], ["Y", 0.5042, 0.7921, 0.9394], ["O", 0.0921, 0.9269, 0.667], ["O", 0.1782, 0.3293, 0.9652], ["Y", 0.6928, 0.2201, 0.8216], ["O", 0.3154, 0.8038, 0.9142], ["O", 0.6784, 0.8436, 0.9656], ["Y", 0.0058, 0.7001, 0.6381], ["O", 0.92, 0.381, 0.8341], ["O", 0.7375, 0.3271, 0.734], ["O", 0.1399, 0.8293, 0.7914], ["N", 0.5268, 0.5153, 0.9598], ["O", 0.3639, 0.2048, 0.7256], ["N", 0.4055, 0.6266, 0.6745], ["Y", 0.2041, 0.5893, 0.704], ["O", 0.5067, 0.9928, 0.9642], ["O", 0.1604, 0.3023, 0.6696], ["N", 0.6481, 0.8227, 0.6162]]}, "definitions": "The barrier for holes is the channel's valence edge less the insulator's, and that for electrons is the insulator's conduction edge less the channel's. By our own rule, the glass's valence edge passes over one filled level for every 20 anions, which in oxides usually puts it 0.2 to 0.7 eV under the highest, and with nitrogen can put it further. Its conduction edge passes over up to as many empty levels that are spread over fewer than ten atoms.", "run_times": ["r²SCAN and HSE06 on the channel's crystal (8 atoms): 8 s on 16 vCPUs (Intel Xeon).", "melt, quench and vibrations of the glass with PET-MAD, 6 runs (102 atoms): 1,821 to 2,378 s each on 4 vCPUs (AMD EPYC).", "r²SCAN relaxation of the glass in the DFT code, 6 runs (102 atoms): 200 to 579 s each on 16 vCPUs (AMD EPYC, Intel Xeon).", "levels of the glass in the DFT code, once with HSE06 and twice with dielectric-dependent PBE0, 6 runs (102 atoms): 327 to 630 s each on 16 vCPUs (AMD EPYC, Intel Xeon).", "melt and quench of the insulator on the channel with PET-MAD, 10 runs (272 atoms): 555 to 1,531 s each on 16 vCPUs (AMD EPYC, Intel Xeon).", "r²SCAN relaxation of the stack in the DFT code, 10 runs (368 atoms): 275 to 807 s each on 16 vCPUs (AMD EPYC, Intel Xeon)."]}